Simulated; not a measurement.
{"formula": "La2MgIr4Si3", "space_group": "P-4m2", "property": "optical response and colour of a metal", "method": {"name": "r²SCAN", "program": "dft", "known_error": "In our tests on 21 metals, its reflectance near 633 nm missed the measured one by 4 percentage points in the median, but by 19 to 28 in copper, TiN and AuAl₂, and in an earlier test by 38 in VN."}, "notes": ["The spectrum is that of independent particles, without local fields or spin–orbit coupling. The free electrons' damping isn't calculated, but taken as 0.1 eV. The transitions between bands are smeared by 0.1 eV, and their lifetimes, which would smooth peaks and dips, are left out.", "A reflectance is a flat surface's at normal incidence, and the colour is that of its mirror reflection in daylight. They and ε are means over polarisations. The film is free-standing and has that mean ε, and the sunlight is AM1.5G. The sphere is far smaller than the wavelength, and a value for a range is a mean over photon energy. The dip is the lowest clear local minimum from 390 to 750 nm, and its place is only rough.", "r²SCAN misplaces the f levels of La, so the transitions from or to them are unreliable.", "The lowest plasmon is taken as the first energy at which ε₁ rises through zero with an ε₂ under 2, or under 5 if that zero is sharp. The strongest peak of energy loss can lie far higher. Over 8 eV ε₁ often grazes zero, so the plasmon can be many eV wide, and another zero could have counted. Its energy hasn't been tested against measurement."], "structure": {"cell": {"a": 4.171, "c": 10.378}, "sites": [["La", "2g", 0, 0.5, 0.2499], ["Mg", "1a", 0, 0, 0], ["Ir", "1c", 0.5, 0.5, 0.5], ["Ir", "1d", 0, 0, 0.5], ["Ir", "2g", 0, 0.5, 0.8556], ["Si", "1b", 0.5, 0.5, 0], ["Si", "2g", 0, 0.5, 0.6214]], "relaxed_in": "r²SCAN", "starting_structure": "a calculated one from the Alexandria database"}, "values": {"unscreened_plasma_energy_of_free_electrons_eV": 3.76, "least_unscreened_plasma_energy_over_polarisations_eV": 3.35, "polarisation_of_plasmon_and_onset": "across c", "lowest_plasmon_eV": 16.21, "interband_onset_eV": null, "reflectance_percent": {"450 nm": 46, "550 nm": 46, "633 nm": 47, "650 nm": 48}, "permittivity_at_633_nm": {"ε1": 5.4, "ε2": 16}, "dip_in_reflectance": {"wavelength_nm": 580, "reflectance_percent": 45}, "interband_ε2": {"0.5 eV": 26, "0.75 eV": 27, "1 eV": 24, "1.25 eV": 25, "1.5 eV": 20, "2 eV": 15, "3 eV": 15, "5 eV": 8.3}, "colour_CIELAB": {"L*": 74, "a*": -2, "b*": -1, "C*": 2}, "sunlight_absorbed_by_an_opaque_piece_percent": 48, "daylight_through_a_10_nm_film_percent": 26, "width_of_hyperbolic_range_eV": 0.0, "absorption_of_a_small_sphere_in_water_um2_per_um3": {"400 to 700 nm": 14, "700 to 1350 nm": 5.5}, "mean_interband_ε2_from_800_to_2500_nm": 25}, "ground_state": {"method": "r²SCAN", "program": "dft", "energy_above_hull_meV_per_atom": 35, "magnetic_order": "none"}, "notes_on_the_results": {"notes": ["The free electrons' plasma energy is 3.76 eV (3.9 across c and 3.4 along c). The plasmon is given for light polarised across c, where the crystal conducts best. That polarisation's ε₁ first rises through zero at 0.94 eV, but with an ε₂ of 17 that is too damped to count as a plasmon. The lowest zero that is sharp, or has little loss, is the plasmon at 16.21 eV.", "Up to 8 eV, the mean ε₂ of the transitions between bands has a local peak of 20 at 2.4 eV. For light polarised across c, the ε₂ of the transitions between bands is already over 1 at 0.3 eV, the lowest energy that is looked at, so no onset is given. A clear window, in which it stays under 1 just above the plasmon, is looked for only where the plasmon lies under 5 eV.", "At 633 nm, by axis, ε is 8.9 + 18i across c and −1.7 + 11i along c.", "The absorption of a small sphere of it in water has no strong, clear peak between 0.5 and 5 eV, but rises to 47 μm² per μm³ by 5 eV. The sphere's plasmon needs ε₁ near −3.5 and a small ε₂.", "From 1.07 eV to 2.02 eV, ε₁ is negative for one polarisation and positive for another, and that is the widest of several such stretches. But to count as hyperbolic it has to be larger in size than ε₂ in both, and no such range is 0.05 eV wide. Within that stretch it comes nearest at 1.56 eV, where ε is 9.8 + 17i across c and −14 + 24i along c."]}, "run_times": {"this_property": ["r²SCAN single point with independent-particle optics (10 atoms, 384 k-points, 192-point k-mesh for the optics, 157 bands, k·p interpolation between the k-points): 2.0 min on 4 vCPUs (AMD EPYC)."]}}